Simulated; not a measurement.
{"formula": "K2ZnI4", "space_group": "P2_1", "property": "Bader charges", "method": {"name": "r²SCAN+rVV10, with Bader's analysis of the density", "program": "our DFT code", "known_error": "In our tests on over 100 crystals, our DFT code's and VASP's mean charges of an element differed by 0.01 e in the median, and by about 0.3 e at most, in perchlorates, where our DFT code's match a calculation with all the electrons."}, "notes": ["A Bader charge is not an oxidation state: in a salt it's usually smaller, and in an alloy it also counts how the atoms share the space.", "Our own script averages the atoms' charges, and gives any maximum of the density on a bond between two like atoms of a non-metal or metalloid to those atoms.", "The values leave out spin–orbit coupling.", "The remaining notes are on the crystal's structure and ground state.", "The gap of a halide in r²SCAN+rVV10 is typically 25 to 35% too narrow, by our tests.", "With spin–orbit coupling a gap in r²SCAN+rVV10 is usually too narrow, so it needn't be nearer the real one than the gap without."], "values": {"mean_charges_e": {"K": 0.84, "Zn": 0.8, "I": -0.62}, "mean_basin_volumes_Å3": {"K": 23.0, "Zn": 15.2, "I": 54.3}}, "structure": {"cell": {"a": 7.764, "b": 8.094, "c": 9.316, "beta": 107.72}, "sites": [["K", "2a", 0.2258, 0, 0.0562], ["K", "2a", 0.2545, 0.9954, 0.5644], ["Zn", "2a", 0.2192, 0.5435, 0.8016], ["I", "2a", 0.0299, 0.2717, 0.7516], ["I", "2a", 0.0292, 0.2763, 0.2646], ["I", "2a", 0.407, 0.5754, 0.0848], ["I", "2a", 0.4133, 0.5692, 0.6176]], "relaxed_in": "r²SCAN+rVV10", "starting_structure": "a calculated one from the Open Quantum Materials Database"}, "ground_state": {"method": "r²SCAN+rVV10", "program": "our DFT code", "energy_above_hull_meV_per_atom": 0, "magnetic_order": "none"}, "run_times": {"this_property": ["Our DFT code, r²SCAN+rVV10 single point with Bader charges (14 atoms, 72 k-points): 33 s on 16 vCPUs (Intel Xeon)."]}}